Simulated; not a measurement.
{"formula": "Cu2CoB2O6", "space_group": "P2_1/c", "property": "surface energy and band edges", "of": {"face": "(1 1 -1)", "termination": "O (out of CuBO2), with Cu (out of CuO2) at 0.68 Å, Co (out of CoO3) at 1.11 Å, 3 O (out of CoO3) at 1.43 Å, 2 B at 1.68 Å, 2 O (out of CuO2) at 1.98 Å, CuBO3 at 2.14 Å, Co at 2.30 Å, O at 2.45 Å, CuBO (out of CuBO2) at 2.60 Å and Cu2O2 at 2.82 Å beneath it as cut"}, "method": {"name": "r²SCAN+U (U = 2.3 eV on Co) on a slab", "program": "dft"}, "notes": ["The cut isn't flat, but goes round some atoms.", "In the slab, the orbitals that have a U started from the crystal's own filling. The free atoms were slightly shaken. The outer ions' other fillings weren't searched, and one may lie lower.", "The slab is bare and stoichiometric. A learned potential (PET-OMat) chose its cut and starting positions, from which r²SCAN+U relaxed it.", "The remaining notes are on the crystal's structure and ground state.", "r²SCAN binds monovalent Cu in oxides too weakly against divalent Cu and the metal, by about 0.1 eV for each Cu atom in our test against measurement. So it makes Cu₂O unstable against CuO and Cu, though the real one is stable.", "r²SCAN+U can choose the wrong magnetic order, or give one to a crystal that really has none."], "caution": "Some of these results are doubtful; see the notes after them.", "values": {"surface_energy_J_per_m2": null, "ionisation_energy_eV": null, "electron_affinity_eV": null}, "structure": {"cell": {"a": 3.243, "b": 14.854, "c": 9.137, "beta": 93.91}, "sites": [["Cu", "4e", 0.1647, 0.2414, 0.1227], ["Cu", "4e", 0.1836, 0.0438, 0.6382], ["Co", "4e", 0.3213, 0.6365, 0.6257], ["B", "4e", 0.3093, 0.652, 0.0957], ["B", "4e", 0.3681, 0.0806, 0.1638], ["O", "4e", 0.1597, 0.1559, 0.7388], ["O", "4e", 0.1917, 0.117, 0.0374], ["O", "4e", 0.1737, 0.5727, 0.0376], ["O", "4e", 0.2657, 0.7329, 0.0292], ["O", "4e", 0.4258, 0.5054, 0.7008], ["O", "4e", 0.489, 0.1522, 0.2627]], "relaxed_in": "r²SCAN+U (U = 2.3 eV on Co)", "starting_structure": "a measured one from the Crystallography Open Database", "slab": {"atoms": 176, "thickness_A": 12.2, "surface_cell": {"a": 9.48, "b": 15.2, "gamma": 93.4}}}, "ground_state": {"method": "r²SCAN+U", "program": "dft", "energy_above_hull_meV_per_atom": 47, "magnetic_order": "antiferromagnetic"}, "notes_on_the_results": {"notes": ["The slab, or the cell that it's set against, may not have kept the crystal's state of spins and orbitals, since the slab has under a quarter of that cell's gap. So its figures are unreliable, and none is given as a value.", "The cut breaks 6.9 Co–O (2.08 to 2.26 Å) and 4.2 Cu–O (1.91 to 2.41 Å) bonds per nm², besides 5.6 Cu–O (2.61 to 2.75 Å) contacts, for the two new faces together.", "The remaining notes are on the crystal's structure and ground state.", "The crystal has moments on Cu, which has no U, and in our tests on such compounds the gap in r²SCAN+U was typically a third of HSE06's."], "on_the_method": {"known_error": "None applies, since it gives no value."}}, "run_times": {"this_property": ["The learned potential PET-OMat, first guess at the structure, which DFT may not use (44 atoms): 11 s on 4 vCPUs (Intel Xeon).", "The learned potential PET-OMat, screening and relaxations of candidate slabs, 6 runs: from 9 s (at most 96 atoms) to 13 min (at most 200 atoms, 9 faces) on 16 vCPUs, summing to 33 min.", "r²SCAN+U relaxation in a fixed cell, 8 runs (spin-polarised): from 1.9 min (44 atoms, 36 k-points, 6 steps) to 42 min (176 atoms, 4 k-points, cell with vacuum, 13 steps) on 16 vCPUs (AMD EPYC), summing to 1.8 h.", "r²SCAN+U relaxation in a fixed cell, 3 runs (spin-polarised, cell with vacuum): from 22 min (264 atoms, 6 k-points, 7 steps) to 81 min (176 atoms, 12 k-points, 14 steps) on 32 vCPUs (AMD EPYC), summing to 2.2 h.", "r²SCAN+U single point, 12 runs (spin-polarised): from 42 s (44 atoms, 36 k-points) to 11 min (264 atoms, 6 k-points, cell with vacuum) on 16 vCPUs (AMD EPYC), summing to 53 min.", "r²SCAN+U single point (176 atoms, 24 k-points, spin-polarised, cell with vacuum): 20 min on 32 vCPUs (AMD EPYC).", "r²SCAN+U single point with band energies, 3 runs (spin-polarised): from 35 s (44 atoms, 24 k-points, bands at 1 k-point) to 31 min (264 atoms, 6 k-points, bands at 14 k-points, cell with vacuum) on 16 vCPUs (AMD EPYC), summing to 61 min.", "HSE06 single point with band energies (44 atoms, 24 k-points, bands at 5 k-points, spin-polarised): 4.1 min on 32 vCPUs (AMD EPYC).", "HSE06 single point, out of memory, 2 runs (176 atoms, 4 k-points, spin-polarised, cell with vacuum): 95 s to 2.1 min each on 16 vCPUs (AMD EPYC).", "Together these used 151 vCPU-hours.", "These runs were for 3 cuts of its faces together."]}}